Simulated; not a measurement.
{"formula": "GdPdSb", "space_group": "P6_3mc", "property": "relaxed structure and formation energy", "method": {"name": "r²SCAN", "program": "dft", "known_error": "On compounds other than oxides and halides in our tests, it missed measured formation enthalpies by 0.06 eV per atom and volumes by 1.6% on average. Its competing phases and elements may have used one too. Put on one zero, their energies agreed within 0.13 meV per atom in nine of ten, but about one magnetic run in fifty ended in another state."}, "notes": ["A learned potential took the relaxation's first steps, and DFT finished it. No distortion of lower symmetry was looked for, except any that an order of spins or orbitals brings, so the crystal may be unstable against one.", "The values with spin–orbit coupling rest on a further run, with no atom moved and the spins started along c. All the others leave it out.", "The hull is built from a list of measured and predicted phases of these elements, in the same method. Most of those were relaxed by a learned potential and then loosely by DFT, which in a few left the potential's cell as it was.", "In our tests the cohesive energies of 22 transition metals missed by 0.4 eV per atom on average, and a compound carries its elements' errors in proportion.", "The states at the Fermi level are averaged over about 0.1 eV.", "A real form can lie above another if it is made at high pressure or temperature. DFT can also misrank two forms, as r²SCAN puts rutile above anatase, and hcp Co above bcc.", "r²SCAN can choose the wrong magnetic order in a metal."], "caution": "Some of these results are doubtful; see the notes after them.", "structure": {"cell": {"a": 4.595, "c": 7.511}, "sites": [["Gd", "2a", 0, 0, 0], ["Pd", "2b", "1/3", "2/3", 0.1719], ["Sb", "2b", "1/3", "2/3", 0.7732]], "relaxed_in": "r²SCAN", "before_relaxation": {"source": "a calculated one from the Materials Project", "space_group": "P6_3mc", "cell": {"a": 4.593, "c": 7.525}, "sites": [["Gd", "2a", 0, 0, 0], ["Pd", "2b", "1/3", "2/3", 0.175], ["Sb", "2b", "1/3", "2/3", 0.7735]]}}, "values": {"formation_energy_eV_per_atom": -1.156, "energy_above_hull_meV_per_atom": 43, "cohesive_energy_eV_per_atom": 4.71, "band_gap_eV": 0.0, "states_at_fermi_level_per_eV_per_atom": 0.1, "unenhanced_sommerfeld_coefficient_mJ_per_K2_per_mol_of_atoms": 0.22, "density_g_per_cm3": 9.32, "volume_Å3_per_atom": 22.89, "magnetic_order": "antiferromagnetic", "kind_of_order_is_decided_in_this_method": false, "net_moment_μB_per_formula_unit": 0.0, "formation_energy_with_spin_orbit_eV_per_atom": -1.154, "band_gap_with_spin_orbit_eV": 0.0, "states_at_fermi_level_with_spin_orbit_per_eV_per_atom": 0.09, "dimensions_of_bonding": 3, "is_polar": true, "nearest_neighbours_Å": {"Pd–Sb": 2.76, "Gd–Pd": 2.95}, "neighbours": {"Gd": "6 Pd (3 at 2.95 and 3 at 3.62 Å), 6 Sb (3 at 3.15 and 3 at 3.35 Å) and 2 Gd at 3.76 Å", "Pd": "4 Sb (3 at 2.76 and 1 at 3.00 Å) and 6 Gd (3 at 2.95 and 3 at 3.62 Å)", "Sb": "4 Pd (3 at 2.76 and 1 at 3.00 Å) and 6 Gd (3 at 3.15 and 3 at 3.35 Å)"}, "lowest_mixture_of_other_formulas": [{"formula": "Gd3Pd7Sb4", "space_group": "C2/m", "share_of_atoms": 0.467, "formation_energy_eV_per_atom": -0.891, "structure_is_by_analogy": true}, {"formula": "GdSb", "space_group": "Fm-3m", "share_of_atoms": 0.4, "formation_energy_eV_per_atom": -1.351, "structure_is_from": "the Materials Project"}, {"formula": "GdPd3", "space_group": "Pm-3m", "share_of_atoms": 0.133, "formation_energy_eV_per_atom": -0.851, "structure_is_from": "the Materials Project"}], "energy_above_that_mixture_meV_per_atom": -86}, "measured": ["The measured magnetic order is antiferromagnetic, down to 4.2 K, by magnetic susceptibility and resistivity (Malik and Adroja, Physical Review B, 1991).", "The measured Néel temperature is 15.5 K, by magnetic susceptibility and resistivity (Malik and Adroja, Physical Review B, 1991).", "Another published value of the Néel temperature is 17 K, by magnetic susceptibility (Malik and Adroja, Journal of Magnetism and Magnetic Materials, 1991).", "A real order can be non-collinear, or repeat over a longer distance than any of the few arrangements that are calculated."], "notes_on_the_results": {"notes": ["The formation energy is relative to ferromagnetic hcp Gd, fcc Pd (ferromagnetic in r²SCAN, unlike the real metal; the moments lower it by about 10 meV per atom) and rhombohedral Sb.", "The crystal lies 43 meV per atom above another structure of this formula, one built by analogy with a form of YPdSb, in space group F-43m. That structure has a formation energy of −1.199 eV per atom and 24.2 Å³ per atom, and is listed with 3 atoms in its primitive cell. On its own mesh of k-points, that structure's gap is 0.3 eV in r²SCAN (a full calculation may find another magnetic order, and a gap that differs by about 1 eV).", "The relaxed crystal is itself among the listed phases, one from the Materials Project, and the Materials Project or the COD lists a sample in its space group.", "The magnetic order is undecided, since the lowest states are too close to rank with confidence.", "It has no gap, as the valence and conduction bands overlap, by at least 0.35 eV.", "With spin–orbit coupling it has no gap, as the valence and conduction bands overlap by at least 0.42 eV. Without it there is none, as they overlap by at least 0.35 eV. The two overlaps come from different k-points, so a change in them needn't all be the coupling's."]}, "run_times": {"relaxation_and_ground_state": ["r²SCAN single point, 6 runs (6 atoms, spin-polarised): from 10 s (75 k-points) to 72 s (1,008 k-points) on 4 vCPUs (AMD EPYC), summing to 3.2 min.", "r²SCAN single point, 5 runs (12 atoms, spin-polarised): from 20 s (243 k-points, light settings) to 66 s (504 k-points) on 16 vCPUs, summing to 3.0 min.", "r²SCAN relaxation (6 atoms, 320 k-points, spin-polarised, 5 steps): 15 s on 16 vCPUs (AMD EPYC).", "r²SCAN single point with band energies, 2 runs (12 atoms, 504 k-points, spin-polarised): 53 s (bands at 21 k-points) and 72 s (bands at 141 k-points) on 16 vCPUs (AMD EPYC).", "r²SCAN single point with density of states (12 atoms, 72 k-points, 576-point k-mesh for the density of states, spin-polarised): 29 s on 16 vCPUs (AMD EPYC).", "r²SCAN+SOC single point with density of states (12 atoms, 72 k-points, 576-point k-mesh for the density of states): 7.8 min on 16 vCPUs (AMD EPYC).", "r²SCAN+SOC single point with band energies (12 atoms, 72 k-points, bands at 15 k-points): 5.5 min on 16 vCPUs (AMD EPYC).", "Together these used 5.3 vCPU-hours."]}}